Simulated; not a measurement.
{"kind": "a ferroelectric domain wall's energy and its barrier to moving", "material": "HfO₂", "phase": "the polar orthorhombic phase (Pca2₁), with its long axis a, its polar and spacer layers of oxygen stacked along b, and its polar axis c. Its non-polar parent is taken as the cubic fluorite", "condition": "on its own relaxed lattice", "wall": "180° wall on (100), with the tetragonal pattern reversed and the polar layers in register", "domains": "B is A under the operation (a,b,−c) about a cation's site of the cubic fluorite. The tetragonal pattern is the oxygen columns' alternating shift along a.", "route": "As the wall moves, each oxygen stays within its own tetrahedron of cations.", "method": "Plane-wave PAW DFT at 0 K, with no applied field and no zero-point energy, in our DFT code, whose builds are named with the runs below. The main method is r²SCAN+rVV10, on whose forces the structures were relaxed. The periodic cell has 120 sites and two walls, and is 52 Å long. Its first two vectors are the single domain's, and its third was free. The two domains were joined at a plane and relaxed. After a first, narrower search, the learned potential PET-MAD relaxed 180 shaken or shifted copies of one wall, in 2 rounds that each began from the lowest form so far. DFT relaxed 5 forms, that of the first search included, each with the second wall made an image of the first, and the wall's energy is half of the cell's excess. A form was barred if it changed the middle of a domain, moved the wall, left over 11.5 Å with no polar row or reversed the polarisation more than once. The step is a climbing elastic band of 15 images, on which one wall moves by 2.62 Å to its next like place, everywhere at once. PET-MAD relaxed 12 starting paths, and DFT 1 of them, with steps that the potential proposed. For those starts and steps, a rough term for long-range electric fields was added to the potential. r²SCAN and PBEsol each relaxed the main method's form again, on its own relaxed crystal's lattice, and its band too if that form lasted. The values in LDA and HSE06 are single points on the main method's structures, stretched to each one's own lattice, which tend to agree better than separate relaxations would. Our DFT code's energies are on a 4×4×1 k-mesh through Γ, where the relaxations had it shifted, at a cutoff of 540 eV (510 in HSE06). Its search for lower electronic states was on for each of those points, which were closed shells, without spin. A real wall moves far more easily, by small nuclei and with the help of heat.", "numerical_checks": "In a few early wurtzites and PbTiO₃, VASP's wall energies and barriers on the same structures lay within 3% of these. In 19 walls a search three times as wide changed no energy by over 0.1%, and lowered no barrier by over 3.4 mJ/m² (7%). In short cells of 17 wurtzites and PbTiO₃ the RPA's wall energies lay 3 to 14% over r²SCAN's, and its barriers within 9%. In AgI, CuI and CuBr its energies were 25 to 290% higher, and its barriers up to 41%. In nine fluorites its energies lay within 3%, but for the Pbca wall's, which were about 10 mJ/m² (35 to 71%) lower, and its barriers were up to 54% higher. In longer cells GaN's values moved by under 1%, and the energy and barrier of PbTiO₃'s 90° wall by 1.5 and 11%.", "series": ["Domain walls in HfO₂, on its own relaxed lattice, changing the wall", "The 180° wall on (100), with the tetragonal pattern reversed and the polar layers in register, moving so that each oxygen stays within its own tetrahedron of cations, in crystals of the fluorite family on their own lattices, changing the crystal"], "lab_check": "No measured wall energy, barrier or binding energy was found for HfO₂ or ZrO₂, so these values are unchecked. Of the first twelve 180° walls calculated in Hf₀.₅Zr₀.₅O₂, the main method's lowest is the one that is locally Pbca, which is the one that has been imaged (PMC8814215). That is a weak test, since earlier calculations agree. A preprint's line scans find more La at two of HfO₂'s walls than in the domains (arXiv:2603.15041), and our mark, set beforehand, was that La paired with a vacancy binds by over 0.05 eV at more than half of the walls. It does so at four of the six that were calculated, one of them by only 0.07 eV, and the other two give no binding, since the vacancy hops. That too is weak, as it tests only a sign, and our rule for telling a hop was settled after those runs.", "doubts": ["Some of these results are doubtful; see the notes after them."], "wall_energy_mJ_per_m2": {"r²SCAN+rVV10": 268.1, "r²SCAN": 290.7, "PBEsol": 262.2, "LDA": 260.2, "HSE06": 313.9}, "barrier_to_one_step_mJ_per_m2": {"r²SCAN+rVV10": 1038.7, "r²SCAN": 1007.9, "PBEsol": 947.4, "LDA": 975.2, "HSE06": 936.1}, "agreement": "The methods agree on the sign of the wall's energy, and span 17% of the largest value. The methods agree on the sign of the barrier, and span 10% of the largest value.", "frame": "The wall lies in the xy plane, with the domain A above it and B below, and a step moves it upwards, so that B grows. From the non-polar parent, A's cations are shifted against its anions towards +x, and B's towards −x, and at a 90° wall both towards +z as well. A row is a line of atoms along x.", "in_r²SCAN+rVV10": {"single_domain": {"lattice_Å": {"a": 5.231, "b": 5.018, "c": 5.043}, "change_of_polarisation_as_the_wall_passes_by_Berry_phases_µC_per_cm2": 108.0}, "expansion_across_the_wall_pm": -5, "offset_of_A's_cation_lattice_from_B's_along_x_and_y_pm": [-20, 0], "rows_across_the_wall": {"columns": "element, height above the wall (Å), shift along x (Å) from the middle of its four cations in the cubic parent", "rows": ["O -8.1 0.589", "O -8.1 -0.003", "O -5.5 0.644", "O -5.5 -0.017", "O -2.9 1.261", "O -2.9 0.000", "O -0.3 -0.644", "O -0.3 0.017", "O 2.4 -0.588", "O 2.4 0.003", "O 5.0 -0.578", "O 5.0 0.001", "O 7.6 -0.575", "O 7.6 0.000"]}, "bonds_and_charges": {"about": "An ion's neighbours are the counter-ions within 1.27 times the mean of its three shortest bonds.", "in_a_domain": {"Hf": {"ions_by_number_of_neighbours": {"7": 4}, "shortest_mean_longest_bond_Å": [2.029, 2.143, 2.226], "least_and_most_Bader_charge": [2.73, 2.73]}, "O": {"least_and_most_Bader_charge": [-1.37, -1.36]}}, "within_2.9_Å_of_the_wall": {"O": {"least_and_most_Bader_charge": [-1.38, -1.35]}, "Hf": {"ions_by_number_of_neighbours": {"7": 4}, "shortest_mean_longest_bond_Å": [2.014, 2.148, 2.317], "least_and_most_Bader_charge": [2.72, 2.74]}}, "the_same_at_the_top_of_the_step": {"O": {"least_and_most_Bader_charge": [-1.39, -1.33]}, "Hf": {"ions_by_number_of_neighbours": {"7": 2, "8": 2}, "shortest_mean_longest_bond_Å": [2.059, 2.173, 2.36], "least_and_most_Bader_charge": [2.73, 2.75]}}}, "step": {"wall's_area_in_the_cell_Å2": 25.3, "images'_energies_meV": [0, 34, 405, 1010, 1256, 1302, 1249, 962, 321, 32, 501, 1322, 1640, 1326, 539, 32, 0], "share_of_the_step's_dipole_by_formal_charges": [0.0, -0.56, -0.19, 0.19, 0.46, 0.4, 0.36, 0.65, 1.05, 1.39, 1.21, 1.06, 0.9, 0.73, 0.6, 0.43, 1.0], "furthest_move": "O, by 2.72 Å"}}, "in_r²SCAN": {"lattice_Å": {"a": 5.246, "b": 5.03, "c": 5.059}, "change_of_polarisation_as_the_wall_passes_by_Berry_phases_µC_per_cm2": 104.2}, "in_PBEsol": {"lattice_Å": {"a": 5.228, "b": 5.018, "c": 5.042}, "change_of_polarisation_as_the_wall_passes_by_Berry_phases_µC_per_cm2": 108.7}, "band_edges": {"about": "On the k-mesh, with the potentials lined up in the middles of the domains.", "r²SCAN+rVV10": {"gap_of_a_single_domain_eV": 4.977, "gap_of_the_cell_with_walls_eV": 4.722, "shifts_of_its_valence_and_conduction_edges_eV": [0.2, -0.05]}, "HSE06": {"gap_of_a_single_domain_eV": 6.106, "gap_of_the_cell_with_walls_eV": 5.863, "shifts_of_its_valence_and_conduction_edges_eV": [0.2, -0.04]}}, "structure_in_r²SCAN+rVV10": {"about": "The atoms within 5.5 Å of the plane where the domains were joined, in Å.", "cell": [[5.043, 0.0, 0.0], [0.0, 5.018, 0.0], [0.001, 0.0, 52.207]], "atoms": ["Hf 0.096 -0.121 -5.062", "Hf 2.582 2.575 -5.394", "O 1.222 3.335 -3.926", "O 3.744 3.672 -3.926", "O 2.215 0.733 -4.669", "O 5.273 0.732 -3.182", "Hf -0.137 2.575 -2.458", "Hf 2.349 -0.121 -2.789", "O 1.128 3.982 -1.369", "O 3.647 3.935 -1.259", "O 0.502 1.638 -0.682", "O 2.951 1.656 -2.035", "Hf -0.144 -0.105 0.147", "Hf 2.370 2.589 -0.196", "O 1.120 3.541 1.215", "O 3.640 3.548 1.360", "O 0.533 0.871 1.908", "O 3.044 0.866 0.632", "Hf -0.141 2.586 2.760", "Hf 2.377 -0.102 2.416", "O 1.121 3.958 3.819", "O 3.642 3.955 3.976", "O 0.543 1.608 4.519", "O 3.061 1.608 3.266", "Hf -0.139 -0.101 5.374", "Hf 2.381 2.585 5.032"]}, "notes_on_the_results": {"doubts": ["Only the band's two ends follow the named route, as on the way its dipole runs back by up to 101% of the step's in at least one functional. So the barrier is that of carrying a row of oxygens by 2.7 Å, and isn't what limits the wall, which steps far more easily by its other route."]}, "run_times": ["r²SCAN+rVV10 relaxation of the unit cell in our DFT code, with starts or steps proposed by the learned potential PET-MAD, and its Berry phases (12 atoms): 73 s on 8 vCPUs (AMD EPYC).", "r²SCAN+rVV10 relaxations and elastic bands of a clean wall in our DFT code, with starts or steps proposed by the learned potential PET-MAD and a rough term for long-range fields (120 atoms): 1,692 s on 16 vCPUs (AMD EPYC).", "search for a wall's forms by the learned potential PET-MAD, with a rough term for long-range fields, 2 runs (120 atoms): 356 to 691 s each on 16 vCPUs (AMD EPYC).", "r²SCAN+rVV10 relaxation of a clean wall in our DFT code, with starts or steps proposed by the learned potential PET-MAD, 6 runs (120 atoms): 147 to 948 s each on 16 vCPUs (AMD EPYC, Intel Xeon).", "search for a wall's paths by the learned potential PET-MAD, with a rough term for long-range fields (120 atoms): 831 s on 16 vCPUs (AMD EPYC).", "r²SCAN+rVV10 elastic band of a clean wall in our DFT code, with starts or steps proposed by the learned potential PET-MAD and a rough term for long-range fields (120 atoms): 6,184 s on 16 vCPUs (Intel Xeon).", "r²SCAN+rVV10 single points in our DFT code, with a search for lower electronic states (120 atoms): 1,643 s on 16 vCPUs (Intel Xeon).", "LDA relaxation of the unit cell in our DFT code, with starts or steps proposed by the learned potential PET-MAD, and its Berry phases (12 atoms): 55 s on 8 vCPUs (AMD EPYC).", "LDA single points in our DFT code, with a search for lower electronic states (120 atoms): 193 s on 16 vCPUs (AMD EPYC).", "HSE06 relaxation of the unit cell in our DFT code, with starts or steps proposed by the learned potential PET-MAD (12 atoms): 63 s on 8 vCPUs (AMD EPYC).", "HSE06 single points in our DFT code, with a search for lower electronic states (120 atoms): 129 s on one H100.", "r²SCAN relaxation of the unit cell in our DFT code, with starts or steps proposed by the learned potential PET-MAD, and its Berry phases (12 atoms): 61 s on 8 vCPUs (AMD EPYC).", "r²SCAN relaxations and elastic bands of a clean wall in our DFT code, with starts or steps proposed by the learned potential PET-MAD and a rough term for long-range fields (120 atoms): 8,193 s on 16 vCPUs (Intel Xeon).", "r²SCAN relaxation of a clean wall in our DFT code, with starts or steps proposed by the learned potential PET-MAD, 2 runs (120 atoms): 97 to 433 s each on 16 vCPUs (AMD EPYC, Intel Xeon).", "r²SCAN elastic band of a clean wall in our DFT code, with starts or steps proposed by the learned potential PET-MAD and a rough term for long-range fields (120 atoms): 2,356 s on 16 vCPUs (AMD EPYC).", "r²SCAN single points in our DFT code, with a search for lower electronic states (120 atoms): 1,149 s on 16 vCPUs (Intel Xeon 6975P-C).", "PBEsol relaxation of the unit cell in our DFT code, with starts or steps proposed by the learned potential PET-MAD, and its Berry phases (12 atoms): 63 s on 8 vCPUs (AMD EPYC).", "PBEsol relaxations and elastic bands of a clean wall in our DFT code, with starts or steps proposed by the learned potential PET-MAD and a rough term for long-range fields (120 atoms): 1,352 s on 16 vCPUs (AMD EPYC).", "PBEsol relaxation of a clean wall in our DFT code, with starts or steps proposed by the learned potential PET-MAD, 2 runs (120 atoms): 256 to 341 s each on 16 vCPUs (Intel Xeon).", "PBEsol elastic band of a clean wall in our DFT code, with starts or steps proposed by the learned potential PET-MAD and a rough term for long-range fields (120 atoms): 2,197 s on 16 vCPUs (AMD EPYC).", "PBEsol single points in our DFT code, with a search for lower electronic states (120 atoms): 461 s on 16 vCPUs (AMD EPYC 9755)."]}